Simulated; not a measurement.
{"formula": "ScSiSe3", "space_group": "R-3", "property": "large polarons", "method": {"name": "r²SCAN+rVV10, by Fröhlich's model and Feynman's solution of it, from the band masses, the Born charges and the vibrations at Γ, with the response to a field in r²SCAN", "program": "dft", "known_error": "In our tests on six simple semiconductors and halides, the electrons' coupling lay within 20% of the value that follows from measurements in five (listed by Devreese, arXiv:cond-mat/0004497) and was half of it in CuCl (whose measured phonon we took from memory), and holes, edges of d or f bands and compounds of Pb, Bi or Po weren't tested."}, "notes": ["Spin–orbit coupling is left out. Where the edge is made of the p, d or f levels of Se, it can change a mass severalfold, and the other values change with the mass.", "Masses are in electron masses, at the polar phonons' energy from each band edge, and α is the Fröhlich coupling. The model leaves out short-range forces, which can trap a carrier whatever its α.", "Here k is in the reciprocal vectors of the cell that is given.", "The remaining notes are on the crystal's structure and ground state.", "The gap in r²SCAN+rVV10 is typically 20 to 30% too narrow, by our tests."], "caution": "Some of these results are doubtful; see the notes after them.", "structure": {"cell": {"a": 6.492, "c": 19.975}, "sites": [["Sc", "6c", 0, 0, 0.1664], ["Si", "6c", 0, 0, 0.4437], ["Se", "18f", -0.0004, 0.34, 0.5857]], "relaxed_in": "r²SCAN+rVV10", "starting_structure": "a guess, made by putting other elements into another crystal's structure, and relaxing or resizing it with learned potentials"}, "values": {"electron_frohlich_coupling": 1.03, "electron_polaron_binding_meV": 36, "electron_polaron_mass_m_e": 1.3, "hole_frohlich_coupling": 1.48, "hole_polaron_binding_meV": 53, "hole_polaron_mass_m_e": 2.7, "mean_longitudinal_polar_phonon_meV": 35}, "ground_state": {"method": "r²SCAN+rVV10", "program": "dft", "energy_above_hull_meV_per_atom": 0, "magnetic_order": "none"}, "notes_on_the_results": {"notes": ["ε∞ is 7.21 and ε₀ is 11.7, and 1/ε∞ − 1/ε₀, as a mean over directions, is 0.0493. The longitudinal polar modes that screen most lie between 28 and 54 meV.", "Electrons, at a point near k = (0.65, −0.33, 0.06): the conductivity mass is 0.95, and α uses ⟨√m⟩² = 1.3. Summed over the polar modes, α is 1.03, and with a mean phonon of 34 meV the length √(ħ/2mω) is 9.3 Å. The polaron is bound by 36.0 meV, and its mass is 1.3. With the band's anisotropy, the coupling is taken to add to the polaron's mass as α = 1.51 would in a round band. By direction and band, the masses run from about 0.56 to 16 or more, so one mass stands for them only roughly.", "Holes, at the zone-boundary point k = (0, 0.5, 1): the conductivity mass is 2.0, and α uses ⟨√m⟩² = 2.2. Summed over the polar modes, α is 1.48, and with a mean phonon of 35 meV the length √(ħ/2mω) is 7.0 Å. The polaron is bound by 52.7 meV, and its mass is 2.7. By direction and band, the masses run from about 1.2 to 4.9 or more, so one mass stands for them only roughly. Another valley, 0.14 eV further from the gap, is left out.", "With so narrow a calculated gap, ε∞ and a light band's mass can be far off, and the polarons' values with them."]}, "run_times": {"this_property": ["r²SCAN+rVV10 finite-difference Γ-point phonons with their ground state (10 atoms, 81 k-points): 3.7 min on 16 vCPUs (Intel Xeon).", "r²SCAN DFPT permittivity and Born charges with their ground state (10 atoms, 81 k-points, 200-point k-mesh for the field's response in a reduced basis): 6.3 min on 16 vCPUs (Intel Xeon).", "r²SCAN+rVV10 single point with band energies, 2 runs (10 atoms, 50 k-points): 11 s (bands at 189 k-points) and 26 s (bands at 393 k-points) on 16 vCPUs.", "r²SCAN+rVV10 single point with band energies, 4 runs (10 atoms, 50 k-points): from 14 s (bands at 3 k-points) to 21 s (bands at 1 k-point) on 4 vCPUs (Intel Xeon), summing to 68 s.", "Together these used 2.9 vCPU-hours."]}}